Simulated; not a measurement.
{"formula": "CaGaF6", "space_group": "Fm-3m", "property": "Bader charges", "method": {"name": "r²SCAN, with Bader's analysis of the density", "program": "our DFT code", "known_error": "In our tests on over 100 crystals, our DFT code's and VASP's mean charges of an element differed by 0.01 e in the median, and by about 0.3 e at most, in perchlorates, where our DFT code's match a calculation with all the electrons."}, "notes": ["A Bader charge is not an oxidation state: in a salt it's usually smaller, and in an alloy it also counts how the atoms share the space.", "Our own script averages the atoms' charges, and gives any maximum of the density on a bond between two like atoms of a non-metal or metalloid to those atoms.", "Electrons between the atoms, as in an electride, count as an atom's unless the density has a maximum there.", "The remaining notes are on the crystal's structure and ground state.", "r²SCAN can give a metal moments that are too large, or that the real one lacks, and can choose the wrong order."], "caution": "The crystal's structure or ground state is in some doubt; see the notes after the results.", "values": {"mean_charges_e": {"Ca": 1.72, "Ga": 2.23, "F": -0.66}, "mean_basin_volumes_Å3": {"Ca": 12.0, "Ga": 6.3, "F": 17.0}}, "structure": {"cell": {"a": 8.245}, "sites": [["Ca", "4a", 0, 0, 0], ["Ga", "4b", 0.5, 0.5, 0.5], ["F", "24e", 0.2722, 0, 0]], "relaxed_in": "r²SCAN", "starting_structure": "a calculated one from the Alexandria database"}, "ground_state": {"method": "r²SCAN", "program": "our DFT code", "energy_above_hull_meV_per_atom": 155, "magnetic_order": "ferromagnetic", "kind_of_order_is_decided_in_this_method": false}, "notes_on_the_results": {"notes": ["The basins leave out 14% of the cell, where the density is under 0.001 electrons per bohr³.", "The remaining notes are on the crystal's structure and ground state.", "The magnetic order is undecided, since the lowest states are too close to rank with confidence.", "The crystal's carriers and moments are those of holes in its anions' p bands. A functional without exact exchange spreads such holes too far, and so can a hybrid on the same symmetric structure. A real crystal would probably trap them, on single anions or in bonds between two, and not be a magnetic metal."]}, "run_times": {"this_property": ["Our DFT code, r²SCAN single point with Bader charges (8 atoms, 864 k-points, spin-polarised): 26 s on 4 vCPUs (AMD EPYC)."]}}